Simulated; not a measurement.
{"formula": "Ca4Cu3Au", "space_group": "Pmm2", "property": "relaxed structure and formation energy", "method": {"name": "r²SCAN", "program": "dft", "known_error": "On alloys and other crystals with few anions or none in our tests, it missed measured formation enthalpies by 0.05 eV per atom and volumes by 1.5% on average. Its competing phases and elements may have used any of our builds. Put on one zero, their energies agreed within 0.13 meV per atom in nine of ten, but about one magnetic run in fifty ended in another state."}, "notes": ["A learned potential took the relaxation's first steps, and DFT finished it. No distortion of lower symmetry was looked for, except any that an order of spins or orbitals brings, so the crystal may be unstable against one.", "The values with spin–orbit coupling rest on a further run, with no atom moved. All the others leave it out.", "The hull is built from a list of measured and predicted phases of these elements, in the same method. Most of those were relaxed by a learned potential and then loosely by DFT, which in a few left the potential's cell as it was.", "In our tests the cohesive energies of 22 transition metals missed by 0.4 eV per atom on average, and a compound carries its elements' errors in proportion.", "The states at the Fermi level are averaged over about 0.1 eV.", "A label such as Ca1 counts that element's sites, in the structure's order.", "The formation energy is relative to fcc Ca, fcc Cu and fcc Au.", "Our list of phases has no other structure of this formula, so none was compared."], "values": {"formation_energy_eV_per_atom": -0.299, "energy_above_hull_meV_per_atom": 15, "cohesive_energy_eV_per_atom": 3.23, "band_gap_eV": 0.0, "states_at_fermi_level_per_eV_per_atom": 0.53, "unenhanced_sommerfeld_coefficient_mJ_per_K2_per_mol_of_atoms": 1.26, "density_g_per_cm3": 4.72, "volume_Å3_per_atom": 24.08, "magnetic_order": "none", "formation_energy_with_spin_orbit_eV_per_atom": -0.303, "band_gap_with_spin_orbit_eV": 0.0, "states_at_fermi_level_with_spin_orbit_per_eV_per_atom": 0.51, "dimensions_of_bonding": 3, "is_polar": true, "nearest_neighbours_Å": {"Cu–Cu": 2.45, "Cu–Au": 2.6, "Ca–Cu": 2.97, "Ca–Au": 3.1}, "neighbours": {"Ca1": "4 Au at 3.10 Å, 3 Cu (2 at 3.10 and 1 at 3.24 Å) and 6 Ca (2 at 3.77 and 4 at 3.79 Å)", "Ca2": "5 Cu (4 at 3.10 and 1 at 3.23 Å), 2 Au at 3.10 Å and 6 Ca (2 at 3.77 and 4 at 3.79 Å)", "Ca3": "7 Cu (2 at 2.97, 4 at 3.12 and 1 at 3.14 Å) and 6 Ca (2 at 3.70 and 4 at 3.79 Å)", "Ca4": "6 Cu (2 at 2.97 and 4 at 3.13 Å), 1 Au at 3.14 Å and 6 Ca (2 at 3.70 and 4 at 3.79 Å)", "Cu1 and Cu2": "2 Cu at 2.45 Å (121° apart) and 7 Ca at 2.97 to 3.24 Å", "Cu3": "2 Au at 2.60 Å (111° apart) and 7 Ca (6 at 3.10 and 1 at 3.14 Å)", "Au": "2 Cu at 2.60 Å (111° apart) and 7 Ca (6 at 3.10 and 1 at 3.14 Å)"}, "lowest_mixture_of_other_formulas": [{"formula": "Ca5Au2", "space_group": "C2/c", "share_of_atoms": 0.438, "formation_energy_eV_per_atom": -0.573, "structure_is_from": "the Materials Project"}, {"formula": "CaCu5", "space_group": "P6/mmm", "share_of_atoms": 0.281, "formation_energy_eV_per_atom": -0.115, "structure_is_from": "the Materials Project"}, {"formula": "CaCu", "space_group": "P2_1/m", "share_of_atoms": 0.281, "formation_energy_eV_per_atom": -0.108, "structure_is_from": "the Materials Project"}], "energy_above_that_mixture_meV_per_atom": 15}, "structure": {"cell": {"a": 4.177, "b": 4.279, "c": 10.776}, "sites": [["Ca", "1a", 0, 0, 0], ["Ca", "1b", 0, 0.5, 0.2877], ["Ca", "1c", 0.5, 0, 0.5037], ["Ca", "1d", 0.5, 0.5, 0.7843], ["Cu", "1a", 0, 0, 0.6992], ["Cu", "1b", 0, 0.5, 0.5877], ["Cu", "1c", 0.5, 0, 0.2126], ["Au", "1d", 0.5, 0.5, 0.0752]], "relaxed_in": "r²SCAN", "before_relaxation": {"source": "a calculated one from the Alexandria database", "space_group": "Pmm2", "cell": {"a": 4.189, "b": 4.292, "c": 10.916}, "sites": [["Ca", "1a", 0, 0, 0], ["Ca", "1b", 0, 0.5, 0.2872], ["Ca", "1c", 0.5, 0, 0.5034], ["Ca", "1d", 0.5, 0.5, 0.7837], ["Cu", "1a", 0, 0, 0.703], ["Cu", "1b", 0, 0.5, 0.5836], ["Cu", "1c", 0.5, 0, 0.2161], ["Au", "1d", 0.5, 0.5, 0.0727]]}}, "notes_on_the_results": {"notes": ["The relaxed crystal is itself among the listed phases, one from Alexandria.", "No lower state came from starting with parallel or opposed spins."]}, "run_times": {"relaxation_and_ground_state": ["The learned potential PET-MAD, first guess at the structure, which DFT may not use (8 atoms): 16 s on 4 vCPUs (AMD EPYC).", "r²SCAN single point, 11 runs (8 atoms): from 16 s (160 k-points, light settings) to 47 s (160 k-points, spin-polarised, light settings) on 4 vCPUs (AMD EPYC), summing to 6.6 min.", "r²SCAN relaxation, 2 runs (8 atoms): 16 s (196 k-points, 5 steps) and 20 s (432 k-points, 4 steps) on 16 vCPUs.", "r²SCAN single point with band energies (8 atoms, 240 k-points, bands at 203 k-points): 15 s on 16 vCPUs (AMD EPYC).", "r²SCAN single point with density of states (8 atoms, 147 k-points, 1,176-point k-mesh for the density of states): 8 s on 16 vCPUs (AMD EPYC).", "r²SCAN+SOC single point with density of states (8 atoms, 147 k-points, 1,176-point k-mesh for the density of states): 39 s on 16 vCPUs (AMD EPYC).", "Together these used 54 vCPU-minutes."]}}